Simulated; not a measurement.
{"property": "formation energy and charge levels of a defect in a 2D semiconductor or insulator", "host": "monolayer GaSe (GaSe type)", "formula": "GaSe", "defect": "Bi on a site of Ga", "symbol": "Bi_Ga", "series": ["Atoms on a site of Ga, in monolayer GaSe, with what is put in changing", "Monolayers with Bi on the site of a cation, with the host changing"], "method": "Plane-wave PAW DFT in our DFT code, on a free-standing monolayer that repeats only in its plane, with no symmetry and no vibrations. r²SCAN+rVV10 made 79 rough relaxations in a cell of 48 sites at one k-point, from different sites, remade bonds, random moves and net spins, and from the lowest neutral shapes among 120 relaxations in the learned potential PET-MAD and in another. r²SCAN+rVV10 relaxed the lowest few at each charge in the main cell of 144 sites at Γ, and HSE06, which has no dispersion here, relaxed the lowest few of those, and each charge's shape at the next. r²SCAN+rVV10 also tried HSE06's lowest. rev-vdW-DF2 relaxed only r²SCAN+rVV10's lowest, or failing that HSE06's. Each of these three functionals has its own lattice, which is held. Forces were brought under 0.025 eV/Å. The charges from −2 to +2 were tried. The screened hybrid is a single point on HSE06's structure. It is r²SCAN with a share of exact exchange that follows the sheet's calculated screening, from 13% at short range to 100% at long range. Spin–orbit coupling is only in the values that name it, which are single points with any moment along the normal. Each listed charge's lowest state in the main cell was tested by our DFT code's search for lower electronic states. A charged cell is corrected to a lone defect by our own form of the dielectric-slab correction (after Komsa and others, Phys. Rev. X 4, 031044), with r²SCAN+rVV10's static polarisabilities and the far atoms' potentials.", "lab_check_and_known_error": "This kind missed its lab check for levels, sites and ionisation energies, and passed it for the type of doping. The levels were measured by tunnelling in Mo and W dichalcogenides on substrates, while these sheets are free, and are themselves uncertain by 0.1 to 0.35 eV. With spin–orbit shifts added, HSE06's one-electron levels missed 21 measured depths by 0.30 eV on average (14% of the gap, against a mark of 10%), mostly by being shallower, and ordered 87% of clearly different pairs rightly. Its charge transition levels missed 12 by 0.29 eV (15%), the screened hybrid's by 0.27 (14%), and both ordered only 55% rightly. HSE06 had the measured type of doping in 24 of 26 cases, and the site, shape or spin in 10 of 14, some of them measured on thicker crystals, and two hosts' ionisation energies missed by 3% on average. Before doubtful measurements were set aside those were 25 of 29, 10 of 15 and, for three hosts, 6%. No formation energy was checked against a measurement. In r²SCAN+rVV10, and mostly in Mo and W dichalcogenides, a cell about twice as large moved formation energies and levels by 0.02 eV on average (under 1% of the mean energy or gap), though a shallow carrier's can move by 0.2. In that functional VASP repeated 49 formation energies to 0.02 eV on average (0.7% of their mean size), and 99 levels to under 0.01 eV (0.3% of the gap). In 59 cases from across this kind, a search with three times the starts found an HSE06 state that was over 0.1 eV lower (4% of a typical gap) at 10 of 195 charges, by up to 0.85 eV, though at none in a Mo or W dichalcogenide.", "definitions": "A defect counts as named while its guests stay near their sites and no other atom leaves its own by most of a bond. Other defects of the same atoms, such as swaps, weren't searched in full. Charge transition levels are thermodynamic, between the lowest shapes and spins found at each charge, and include the weakly screened energy of charging a sheet in vacuum. Of the band gaps, only the screened hybrid's and G₀W₀'s have that energy too, so a level just beyond another method's edge (a negative depth) can be inside a free sheet's gap. The screened hybrid's depths can be a few tenths of an eV too large, as its gap is mostly wider than G₀W₀'s and lacks spin–orbit coupling. A substrate or a dielectric would narrow the gap, and make donors and acceptors shallower. A carrier spreads over the cell if its mean weight on the outer half of the atoms is over 60% of that on all. A charge that is only such a carrier isn't counted, and a method that doesn't hold a charge has no value for its levels. A defect that is positive at mid-gap acts as a donor, and one that is negative as an acceptor, while a neutral one may still be a deep trap. There two charges are given where a level lies within 0.1 eV, and a neutral defect's spread carrier counts as given up. The screening length is 2π times the in-plane polarisability. One-electron levels are Kohn–Sham eigenvalues above that method's valence band, aligned by the far atoms with no charge correction. They're among the ten bands on either side of the last filled one, less those that spread over the cell. Without spin or spin–orbit coupling each holds two electrons. HSE06's solid reservoirs have r²SCAN+rVV10's cells, which are scaled to its own minimum unless they hold layers, chains or molecules. In a limit that is rich in one of the host's elements, the monolayer sets the other's, and no further compound is considered. A method in which the monolayer is unstable against its elements has no such limits. Heights count from the bent sheet, and nearest atoms are in Å from the defect's middle, with z along the normal. Moments are Hirshfeld's. A small v is a vacancy.", "notes": ["Bi_Ga(-1) is counted, in r²SCAN+rVV10 and the runs that start from it, with another shape. There: One Bi lies 0.26 Å inwards and 0.45 Å sideways from a site of Ga, with 1 Ga at 2.67 Å and 3 Se at 2.76, 3.04 and 3.11 Å. The sheet bends by 0.2 Å across the cell.", "Bi_Ga(-1) ended with another shape in rev-vdW-DF2 than it started with.", "Bi_Ga(-2) ended with another shape in rev-vdW-DF2 than it started with.", "In HSE06 the charge +2 is stable over less than 0.15 eV, which is within the method's error.", "In the screened hybrid the charge -2 is stable over less than 0.15 eV, which is within the method's error."], "host_values": {"lattice_constants_Å": {"HSE06": [3.776], "r²SCAN+rVV10": [3.751], "rev-vdW-DF2": [3.793]}, "bonds_in_HSE06_Å": {"Ga–Ga": [2.46], "Ga–Se": [2.47]}, "band_gap_eV": {"HSE06": 2.85, "screened hybrid": 3.74, "r²SCAN+rVV10": 2.59, "rev-vdW-DF2": 1.86, "r²SCAN+rVV10 with spin–orbit coupling": 2.57, "G₀W₀ from r²SCAN, on HSE06's structure": 3.68}, "valence_band_from_the_vacuum_eV": {"HSE06": -6.31, "screened hybrid": -6.79, "r²SCAN+rVV10": -6.08, "rev-vdW-DF2": -6.02, "r²SCAN+rVV10 with spin–orbit coupling": -6.06}, "static_screening_length_in_r²SCAN+rVV10_Å": 37.5, "carriers_trapped_by_the_perfect_sheet": {"about": "In the same cells and methods, the sheet with no defect was searched for a pair of holes or of electrons that traps itself, from joined atoms and broken bonds, and in HSE06 for a single carrier, from a few distortions. A positive depth means that they are lower trapped than in the band, and a negative one that the state is metastable. No barrier to trapping was calculated, and none of this was checked against a measurement.", "states": [{"carriers": "two electrons", "structure_in_HSE06": "One Ga lies 0.44 Å inwards and 0.91 Å sideways from a site of Ga, with 2 Ga at 2.42 and 2.65 Å and 2 Se at 2.49 Å. From it, that site's other neighbours are 1 Se at 3.48 Å. One Ga lies 0.45 Å inwards and 0.92 Å sideways from a site of Ga, with 2 Ga at 2.42 and 2.65 Å and 2 Se at 2.48 and 2.50 Å. From it, that site's other neighbours are 1 Se at 3.50 Å. Those two sites are 4.51 Å apart.", "transition": "(0/-2)", "below_the_conduction_band_eV": {"HSE06": -0.55, "screened hybrid": -0.11, "r²SCAN+rVV10": -0.57}}, {"carriers": "a hole", "structure_in_HSE06": "No bond is made or broken. The largest moment is 0.08 μB, on Se.", "transition": "(+1/0)", "above_the_valence_band_eV": {"HSE06": -0.27, "screened hybrid": 0.17}}, {"carriers": "two holes", "structure_in_HSE06": "Of the host's atoms, these have drawn apart: Ga–Ga from 2.46 to 4.26 Å.", "transition": "(+2/0)", "above_the_valence_band_eV": {"HSE06": -0.57, "screened hybrid": -0.21, "r²SCAN+rVV10": -0.91}}]}, "formation_energy_eV_per_formula_unit": {"HSE06": -1.42, "r²SCAN+rVV10": -1.26, "rev-vdW-DF2": -1.06}}, "formation_energy_when_neutral_eV": {"from solid Bi (R-3m) and solid Ga (Cmce)": {"HSE06": 2.32, "r²SCAN+rVV10": 2.34, "rev-vdW-DF2": 1.92}, "on the two limits": "They are lower bounds, since a guest's own compounds with the host's elements may form first, which can raise them by several eV.", "Ga-rich, with Bi from solid Bi (R-3m)": {"HSE06": 2.32, "r²SCAN+rVV10": 2.34, "rev-vdW-DF2": 1.92}, "Se-rich, with Bi from solid Bi (R-3m)": {"HSE06": 0.9, "r²SCAN+rVV10": 1.08, "rev-vdW-DF2": 0.86}}, "charge_with_the_Fermi_level_at_mid_gap": {"HSE06": "0", "screened hybrid": "0", "r²SCAN+rVV10": "0", "rev-vdW-DF2": "0"}, "charges_stable_within_the_gap": {"HSE06": [2, 1, 0, -1], "screened hybrid": [2, 1, 0, -1, -2]}, "charge_transition_levels": [{"transition": "(+2/+1)", "from_the_vacuum_eV": {"HSE06": -6.26, "screened hybrid": -6.39, "r²SCAN+rVV10": -6.32, "rev-vdW-DF2": -6.39, "r²SCAN+rVV10 with spin–orbit coupling": -6.33}, "above_the_valence_band_eV": {"HSE06": 0.05, "screened hybrid": 0.4, "r²SCAN+rVV10": -0.24, "rev-vdW-DF2": -0.38, "r²SCAN+rVV10 with spin–orbit coupling": -0.27}, "below_the_conduction_band_eV": {"HSE06": 2.8, "screened hybrid": 3.34, "r²SCAN+rVV10": 2.83, "rev-vdW-DF2": 2.24, "r²SCAN+rVV10 with spin–orbit coupling": 2.84}}, {"transition": "(+1/0)", "from_the_vacuum_eV": {"HSE06": -5.71, "screened hybrid": -5.76, "r²SCAN+rVV10": -5.65, "rev-vdW-DF2": -5.82, "r²SCAN+rVV10 with spin–orbit coupling": -5.63}, "above_the_valence_band_eV": {"HSE06": 0.6, "screened hybrid": 1.03, "r²SCAN+rVV10": 0.43, "rev-vdW-DF2": 0.2, "r²SCAN+rVV10 with spin–orbit coupling": 0.43}, "below_the_conduction_band_eV": {"HSE06": 2.25, "screened hybrid": 2.71, "r²SCAN+rVV10": 2.16, "rev-vdW-DF2": 1.66, "r²SCAN+rVV10 with spin–orbit coupling": 2.14}}, {"transition": "(0/-1)", "caution": "Some of these results are doubtful; see the notes after them.", "from_the_vacuum_eV": {"HSE06": -3.77, "screened hybrid": -3.82, "r²SCAN+rVV10": -3.84, "rev-vdW-DF2": -3.89, "r²SCAN+rVV10 with spin–orbit coupling": -3.96}, "above_the_valence_band_eV": {"HSE06": 2.54, "screened hybrid": 2.97, "r²SCAN+rVV10": 2.25, "rev-vdW-DF2": 2.13, "r²SCAN+rVV10 with spin–orbit coupling": 2.09}, "below_the_conduction_band_eV": {"HSE06": 0.31, "screened hybrid": 0.77, "r²SCAN+rVV10": 0.34, "rev-vdW-DF2": -0.27, "r²SCAN+rVV10 with spin–orbit coupling": 0.47}, "notes_on_the_results": {"caution": ["At the charge -1, r²SCAN+rVV10 has another shape or spin than HSE06, and rev-vdW-DF2 starts from that."]}}, {"transition": "(-1/-2)", "caution": "Some of these results are doubtful; see the notes after them.", "from_the_vacuum_eV": {"HSE06": -3.18, "screened hybrid": -3.16, "r²SCAN+rVV10": -3.14, "rev-vdW-DF2": -3.3, "r²SCAN+rVV10 with spin–orbit coupling": -3.2}, "above_the_valence_band_eV": {"HSE06": 3.13, "screened hybrid": 3.64, "r²SCAN+rVV10": 2.95, "rev-vdW-DF2": 2.72, "r²SCAN+rVV10 with spin–orbit coupling": 2.86}, "below_the_conduction_band_eV": {"HSE06": -0.28, "screened hybrid": 0.1, "r²SCAN+rVV10": -0.35, "rev-vdW-DF2": -0.85, "r²SCAN+rVV10 with spin–orbit coupling": -0.29}, "notes_on_the_results": {"caution": ["At the charge -1, r²SCAN+rVV10 has another shape or spin than HSE06, and rev-vdW-DF2 starts from that."]}}], "agreement_of_the_methods": "HSE06, r²SCAN+rVV10 and rev-vdW-DF2 agree on the sign of the formation energy from the elements, and span 0.42 eV, or 18% of the largest. HSE06, screened hybrid, r²SCAN+rVV10 and rev-vdW-DF2 agree on its charge at mid-gap. From the vacuum, the 4 functionals' (+2/+1) levels span 0.13 eV, or 5% of HSE06's gap. From the vacuum, the 4 functionals' (+1/0) levels span 0.17 eV, or 6% of HSE06's gap. From the vacuum, the 4 functionals' (0/-1) levels span 0.12 eV, or 4% of HSE06's gap. From the vacuum, the 4 functionals' (-1/-2) levels span 0.16 eV, or 6% of HSE06's gap.", "states": [{"charge": 2, "method": "HSE06", "net_spin_μB": 0, "structure": "One Bi lies 0.12 Å inwards from a site of Ga, with 3 Se at 2.65 Å and 1 Ga at 3.18 Å.", "Bader_charges_e": ["Bi +0.88"], "one_electron_levels_in_the_gap_eV": {"HSE06": ["1.67: empty, 52% on Se, 28% on Ga, 19% on Bi", "2.24 (×2): empty, 43% on Se, 32% on Bi, 26% on Ga", "2.49: empty, 53% on Ga, 47% on Se"], "r²SCAN+rVV10 with spin–orbit coupling": ["1.06 (×2): empty", "1.57 (×2): empty", "1.96 (×2): empty", "2.13 (×2): empty", "2.48 (×6): empty"]}, "charge_correction_eV": 2.95, "nearest_atoms": ["Bi 0.00 0.00 1.02", "Se 0.00 2.27 2.40", "Se 1.96 -1.13 2.40", "Se -1.96 -1.13 2.40", "Ga 0.00 0.00 -2.16"]}, {"charge": 1, "method": "HSE06", "net_spin_μB": 1, "structure": "One Bi lies 0.15 Å outwards from a site of Ga, with 3 Se at 2.71 and 2.73 (×2) Å and 1 Ga at 2.93 Å.", "largest_moments_μB": ["Ga 0.17", "Se 0.14", "Se 0.14", "Bi 0.13", "Se 0.11", "Se 0.06", "Se 0.06"], "Bader_charges_e": ["Bi +0.79"], "one_electron_levels_in_the_gap_eV": {"HSE06": ["0.61: up, filled, 60% on Se, 24% on Ga, 16% on Bi", "2.37 (×2): up, empty, 41% on Se, 30% on Bi, 29% on Ga", "1.39: down, empty, 57% on Se, 26% on Ga, 17% on Bi", "2.49 (×2): down, empty, 42% on Se, 31% on Ga, 26% on Bi"], "r²SCAN+rVV10 with spin–orbit coupling": ["0.54: filled", "1.01: empty", "1.68: empty", "1.75: empty", "2.12: empty", "2.20: empty", "2.45: empty"]}, "charge_correction_eV": 0.74, "nearest_atoms": ["Bi 0.00 0.00 1.39", "Se 2.13 -1.24 2.53", "Se -2.12 -1.26 2.56", "Se 0.03 2.47 2.56", "Ga 0.03 -0.02 -1.54"]}, {"charge": 0, "method": "HSE06", "net_spin_μB": 0, "structure": "One Bi lies 0.56 Å outwards from a site of Ga, with 3 Se at 2.80 Å and 1 Ga at 2.89 Å. The sheet bends by 0.1 Å across the cell.", "Bader_charges_e": ["Bi +0.79"], "one_electron_levels_in_the_gap_eV": {"HSE06": ["0.54: filled, 65% on Se, 20% on Ga, 15% on Bi", "2.77 (×2): empty, 41% on Se, 37% on Ga, 21% on Bi"], "r²SCAN+rVV10 with spin–orbit coupling": ["0.56 (×2): filled", "2.05 (×2): empty", "2.47 (×2): empty"]}, "nearest_atoms": ["Bi 0.00 0.00 1.94", "Ga 0.00 0.00 -0.95", "Se 2.33 -1.35 2.67", "Se -2.33 -1.36 2.67", "Se 0.01 2.70 2.68"]}, {"charge": -1, "method": "HSE06", "net_spin_μB": 1, "structure": "One Bi lies 0.20 Å outwards and 0.44 Å sideways from a site of Ga, with 1 Ga at 2.79 Å and 3 Se at 2.82, 2.87 and 3.09 Å.", "largest_moments_μB": ["Bi 0.41", "Se 0.20"], "Bader_charges_e": ["Bi +0.54"], "one_electron_levels_in_the_gap_eV": {"HSE06": ["0.03 (×2): up, filled, 64% on Se, 36% on Ga", "0.90: up, filled, 61% on Se, 25% on Ga, 14% on Bi", "1.60: up, filled, 41% on Se, 35% on Bi, 23% on Ga", "0.04 (×2): down, filled, 64% on Se, 36% on Ga", "0.96: down, filled, 60% on Se, 26% on Ga, 15% on Bi", "2.59: down, empty, 39% on Se, 32% on Ga, 29% on Bi"], "r²SCAN+rVV10 with spin–orbit coupling": ["0.04 (×4): filled", "0.82 (×2): filled", "1.44: filled", "1.98: empty", "2.49: empty"]}, "charge_correction_eV": 0.72, "nearest_atoms": ["Bi 0.00 0.00 1.55", "Ga -0.38 -0.29 -1.20", "Se 1.91 -1.69 2.74", "Se -2.47 -1.47 2.67", "Se -0.46 2.53 2.83", "Ga 1.45 3.07 1.41", "Ga 3.41 -0.32 1.37", "Ga -4.09 -0.30 1.33", "Ga -2.27 -3.45 1.32"], "next_states_found": [{"higher_by_eV": {"HSE06": 0.0}, "net_spin_μB": 1, "structure": "One Bi lies 0.12 Å inwards and 0.44 Å sideways from a site of Ga, with 1 Ga at 2.70 Å and 3 Se at 2.73, 3.08 and 3.12 Å. The sheet bends by 0.2 Å across the cell."}]}, {"charge": -2, "method": "HSE06", "net_spin_μB": 0, "structure": "One Bi lies 0.32 Å inwards and 0.59 Å sideways from a site of Ga, with 2 Ga at 2.63 and 3.14 Å and 2 Se at 2.75 and 3.18 Å. From it, that site's other neighbours are 1 Se at 3.56 Å. The sheet bends by 0.2 Å across the cell.", "Bader_charges_e": ["Bi +0.18"], "one_electron_levels_in_the_gap_eV": {"HSE06": ["0.04: filled, 68% on Se, 29% on Ga", "0.10: filled, 66% on Se, 34% on Ga", "0.14: filled, 71% on Se, 28% on Ga", "1.02: filled, 58% on Se, 26% on Ga, 15% on Bi", "1.68: filled, 37% on Bi, 36% on Se, 27% on Ga"], "r²SCAN+rVV10 with spin–orbit coupling": ["0.07 (×2): filled", "0.11 (×2): filled", "0.23 (×2): filled", "0.98 (×2): filled", "1.60 (×2): filled"]}, "charge_correction_eV": 2.94, "nearest_atoms": ["Bi 0.00 0.00 0.94", "Se 2.26 -0.49 2.44", "Ga 0.57 0.52 -1.58", "Se 0.38 3.00 2.82", "Ga -1.64 -2.62 1.47", "Se -2.15 -0.90 3.10", "Ga 2.09 -2.58 1.19", "Ga -3.44 0.39 1.56", "Ga -1.42 3.69 1.43", "Ga -1.61 -2.66 -1.00", "Ga 2.05 3.75 1.32", "Se -1.63 -0.57 -2.33", "Ga 4.02 0.52 1.13"]}], "lowest_neutral_shapes_of_the_search": [{"method": "r²SCAN+rVV10, roughly, in the small cell", "above_the_lowest_eV": 0.0, "net_spin_μB": 0, "structure": "One Bi lies 0.47 Å outwards from a site of Ga, with 3 Se at 2.79 Å and 1 Ga at 2.87 Å."}, {"method": "r²SCAN+rVV10, roughly, in the small cell", "above_the_lowest_eV": 0.03, "net_spin_μB": 0, "structure": "One Bi lies 0.24 Å sideways from a site of Ga, with 3 Se at 2.70 (×2) and 3.07 Å and 1 Ga at 2.75 Å."}, {"method": "r²SCAN+rVV10, roughly, in the small cell", "above_the_lowest_eV": 0.03, "net_spin_μB": 0, "structure": "One Bi lies 0.24 Å outwards and 0.20 Å sideways from a site of Ga, with 3 Se at 2.72 (×2) and 2.98 Å and 1 Ga at 2.81 Å."}], "run_times": ["r²SCAN+rVV10 single point in our DFT code (48 atoms): 17 s on 4 vCPUs (AMD EPYC).", "r²SCAN+rVV10 rough relaxations of the search, up to eight in turn, in our DFT code, 16 runs (48 atoms): 51 to 3,736 s each on 4 vCPUs (AMD EPYC, Intel Xeon).", "relaxations with a learned potential, and not DFT (48 atoms): 12 s on one shared H100.", "relaxations with the learned potential PET-MAD, and not DFT (48 atoms): 80 s on 16 vCPUs (Intel Xeon).", "r²SCAN+rVV10 single point in our DFT code, 7 runs (144 atoms): 62 to 488 s each on 16 vCPUs (AMD EPYC, Intel Xeon).", "r²SCAN+rVV10 relaxation in our DFT code, 9 runs (144 atoms): 149 to 654 s each on 16 vCPUs (AMD EPYC, Intel Xeon).", "HSE06 single point in our DFT code (144 atoms): 14 s on one H200.", "HSE06 relaxation in our DFT code, 15 runs (144 atoms): 16 to 46 s each on one H100.", "HSE06 search for a lower electronic state in our DFT code, 6 runs (144 atoms): 44 to 58 s each on one H100.", "r²SCAN+rVV10 search for a lower electronic state in our DFT code, 6 runs (144 atoms): 210 to 690 s each on 16 vCPUs (AMD EPYC, Intel Xeon).", "screened hybrid single point in our DFT code (144 atoms): 48 s on one H200.", "screened hybrid single point with a search for a lower electronic state in our DFT code, 5 runs (144 atoms): 66 to 157 s each on one H100.", "rev-vdW-DF2 single point in our DFT code (144 atoms): 47 s on 16 vCPUs (AMD EPYC).", "rev-vdW-DF2 relaxation with a search for a lower electronic state in our DFT code, 5 runs (144 atoms): 77 to 1,942 s each on 16 vCPUs (AMD EPYC, Intel Xeon).", "r²SCAN+rVV10 spin–orbit single point in our DFT code (144 atoms): 16 s on one H200.", "r²SCAN+rVV10 spin–orbit single point with a search for a lower electronic state in our DFT code, 5 runs (144 atoms): 16 to 49 s each on one H100."]}